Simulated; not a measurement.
{"formula": "BeGaVO4", "space_group": "Cmcm", "property": "band gap", "method": {"name": "HSE06, without phonons or spin–orbit coupling", "program": "dft", "known_error": "In our tests on seven magnetic oxides of Ti or V, HSE06's gap was 0.9 to 2.2 eV wider than the measured one."}, "notes": ["Whether the gap is direct is judged in the zone of the magnetic cell, which is twice as large as the crystal's primitive cell and folds its bands.", "Excitations within a partly filled d shell can absorb light far below this gap.", "The remaining notes are on the crystal's structure and ground state.", "r²SCAN+U can choose the wrong magnetic order, or give one to a crystal that really has none."], "values": {"band_gap_eV": 3.37, "gap_type": "indirect", "least_direct_gap_eV": 3.49, "sizes_of_the_largest_moments_within_atomic_spheres_μB": {"V": 1.51}}, "structure": {"cell": {"a": 5.515, "b": 8.251, "c": 5.801}, "sites": [["Be", "4c", 0, 0.346, 0.25], ["Ga", "4c", 0, 0.6536, 0.25], ["V", "4a", 0, 0, 0], ["O", "8f", 0, 0.2368, 0.0228], ["O", "8g", 0.2332, 0.4846, 0.25]], "relaxed_in": "r²SCAN+U (U = 1 eV on V)", "starting_structure": "a calculated one from the Alexandria database"}, "ground_state": {"method": "r²SCAN+U", "program": "dft", "energy_above_hull_meV_per_atom": 60, "band_gap_eV": 1.74, "magnetic_order": "antiferromagnetic"}, "run_times": {"this_property": ["HSE06 single point with band energies (28 atoms, 30 k-points, bands at 10 k-points, spin-polarised): 5.7 min on 16 vCPUs (Intel Xeon)."]}}